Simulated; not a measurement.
{"formula": "CdGaSbS", "space_group": "R3m", "property": "point defect", "of": {"defect": "Si on Ga's site"}, "method": {"name": "r²SCAN+rVV10 supercell at one k-point, searched from several starting structures in PBEsol, corrected for its size, and set against HSE06's band edges", "program": "VASP 6.6.1, with our DFT code for the band edges and the permittivity, and pydefect 0.10.1 for the correction", "known_error": "Twenty donors' levels were 0.15 eV from measured ones on average, but the seven deeper than 0.1 eV were 0.4 off and the worst 1.4; formation energies were 0.5 eV off for Schottky and Frenkel pairs, nearly all in halides, and a like calculation of neutral oxygen vacancies was 0.8 eV off."}, "notes": ["Charges from +1 to −1 were calculated, in a supercell of 48 atoms whose images lie 11.2 Å apart. There, at one mean-value k-point, away from Γ, VASP relaxed eleven defect structures with PBEsol, and then, with r²SCAN+rVV10, the best at each charge that the defect held. A relaxation stops, often at its first step in the second functional, once it is predicted to gain under 4 meV more in the first or 8 meV in the second, and that gain is counted. One that runs out of steps may have up to 50 meV left. The size correction (after Kumagai and Oba) uses a static permittivity of 11.7 to 12.4 by axis.", "Only the nearest neighbours are listed, so longer bonds may be left out.", "The remaining notes are on the crystal's structure and ground state.", "Without spin–orbit coupling, a narrow gap in r²SCAN+rVV10 of a compound of Sb, Te, Hg or Tl can be too wide as well as too narrow.", "With spin–orbit coupling a gap in r²SCAN+rVV10 is usually too narrow, so it needn't be nearer the real one than the gap without."], "caution": "Some of these results are doubtful; see the notes after them.", "structure": {"cell": {"a": 4.239, "c": 20.65}, "sites": [["Cd", "3a", 0, 0, 0], ["Ga", "3a", 0, 0, 0.489], ["Sb", "3a", 0, 0, 0.8655], ["S", "3a", 0, 0, 0.3762]], "relaxed_in": "r²SCAN+rVV10", "starting_structure": "a calculated one, made by putting other elements into a structure from the Materials Project or the Crystallography Open Database and relaxing it with the learned potential PET-OMat"}, "values": {"host_band_gap_eV": 0.91, "stable_charges": [1, 0], "transition_levels": [{"charges": "+1/0", "above_valence_band_eV": 0.9, "below_conduction_band_eV": 0.01, "kind": "shallow donor"}], "formation_energy_with_fermi_level_at_valence_band_top_eV": {"+1": 0.04, "0": 0.93}, "formation_energy_with_fermi_level_in_mid_gap_eV": 0.49, "growth_for_these_energies": {"favours_the_defect": "most", "chemical_potentials_from_elements_at_0_K_eV": {"Si": 0.0, "Ga": -0.41}, "in_equilibrium_with": ["the phases into which the crystal would decompose, in its place", "elemental Sb", "elemental Si", "solid GaSb from the Materials Project"]}}, "ground_state": {"method": "r²SCAN+rVV10", "program": "our DFT code", "energy_above_hull_meV_per_atom": 14, "magnetic_order": "none"}, "repeats": [{"of": "the study of a defect", "report": ["With r²SCAN+rVV10, our DFT code recomputed the charge states that are stable or nearly so, on VASP's structures, with its own PAW files and elemental energies. The conditions of growth, the permittivity and HSE06's shift of the band edges weren't recomputed. Our DFT code's orbitals weren't examined, so VASP's runs decide which states count, and which of them move with a band edge. VASP's values are in brackets. Counting from the valence-band top, it has (+1/0) shallow, about 0.013 eV from the conduction-band bottom by a hydrogen-like model (shallow, about 0.013 eV from the conduction-band bottom by a hydrogen-like model). The defect's formation energy in mid-gap is 0.47 eV (0.49 eV). A shallow level comes from our DFT code's own mass, but the search for a deeper state wasn't repeated.", "VASP finds no acceptor level, and the states that our DFT code repeated give none. A shallow level is a hydrogen-like estimate from our DFT code's own mass, and the search for a deeper state wasn't repeated."], "run_times": {"this_calculation": ["Our DFT code, r²SCAN+rVV10 single point, 2 runs (48 atoms, 1 k-point): 36 s (charged cell) and 41 s on 4 vCPUs (Intel Xeon).", "pydefect, finite-size charge corrections: 2 s on 4 vCPUs (AMD EPYC).", "Our DFT code, r²SCAN+rVV10 single point with band energies, 2 runs (4 atoms, 196 k-points): 9 s (bands at 4 k-points) and 11 s (bands at 26 k-points) on 4 vCPUs (Intel Xeon).", "Together these used 6.6 vCPU-minutes."]}}], "notes_on_the_results": {"notes": ["Aligned by the mean electrostatic potential, HSE06's valence-band top lies 0.17 eV below r²SCAN+rVV10's, and its conduction-band bottom 0.24 eV above r²SCAN+rVV10's, whose gap is 0.50 eV with the supercell's settings. These values leave out spin–orbit coupling, which narrows the ground state's gap by 0.20 eV. Unless it is said below, a deep level stays put while those edges move, so its depth changes by that edge's shift.", "The level (+1/0) is shallow: no deeper state of its electron was found by a search that began in PBEsol, and a hydrogen-like model with a calculated band mass of 0.14 free-electron masses binds it by roughly 0.013 eV.", "At a charge of +1, it has 1 S at 2.18 Å and 3 Sb at 2.58 Å, where Ga had 1 S at 2.33 Å and 3 Sb at 2.60 Å.", "These energies put the crystal 14 meV per atom above its competing phases of other formulas, which is within the functional's error, so it is taken as level with them, which narrows the chemical potentials' range or fixes them.", "At a charge of −1 the extra electrons spread widely from each of the search's usual starting structures that settled in PBEsol, whose conduction band lies too low. So four distorted starting structures were relaxed again at a k-point where that band lies 0.45 eV higher. The lowest structure that kept those electrons localised was relaxed in r²SCAN+rVV10 at the usual k-point, but gave no such state there. A DX centre isn't ruled out.", "With the Fermi level at the valence-band top, the formation energy is 3.38 eV at a charge of −1. By these runs that charge is never stable, and in a larger cell the defect may not keep it."]}, "run_times": {"this_property": ["Our DFT code, r²SCAN single point, 2 runs (4 atoms): 6 s (108 k-points) and 8 s (392 k-points) on 4 vCPUs (AMD EPYC).", "Our DFT code, r²SCAN single point with band energies, 4 runs (4 atoms): from 5 s (196 k-points, bands at 4 k-points) to 13 s (242 k-points, bands at 150 k-points) on 4 vCPUs (AMD EPYC), summing to 32 s.", "Our DFT code, HSE06 single point with band energies (4 atoms, 196 k-points, bands at 1 k-point): 36 s on 16 vCPUs (AMD EPYC).", "Our DFT code, r²SCAN DFPT Γ-point phonons, permittivity and Born charges with their ground state (4 atoms, 392 k-points, further k-points of its own for the field's response): 1.7 min on 4 vCPUs (AMD EPYC).", "pydefect, finite-size charge corrections, 11 runs: 1 to 3 s each on 4 vCPUs (AMD EPYC), summing to 17 s.", "Its runs, timed or not, include those on the perfect crystal, and any on an element, but not those behind its hull of competing phases."]}}